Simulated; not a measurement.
{"formula": "CaPtF6", "space_group": "R-3", "property": "Seebeck coefficient against doping and temperature", "of": {"carriers": "holes"}, "method": {"name": "Boltzmann equation at a constant relaxation time, on r²SCAN's bands with spin–orbit coupling", "program": "The DFT code and BoltzTraP2 26.3.1"}, "notes": ["BoltzTraP2 interpolated the bands from 60 k-points that symmetry leaves distinct, and misses further points near the edges by about 1 meV.", "Each mass is that of one parabolic band with as many holes and the same conductivity or Seebeck coefficient.", "The values without an axis are for grains of all orientations side by side.", "While one sign of carrier conducts, the coefficient depends on how the relaxation time changes with energy, and not on its length. The second set of values has scattering in proportion to the density of states, which in doped crystals missed measurements by more, nearly always falling short, and sometimes had the wrong sign.", "Doping only moves the Fermi level in the static crystal's bands, which is crude at 10²¹ per cm³. Phonon drag and polarons are left out, and whether the crystal can be so doped or so heated isn't calculated.", "The remaining notes are on the crystal's structure and ground state.", "In our tests on compounds of Rh, Ir, Pd, Pt or Au with oxygen or a halogen, the gap in r²SCAN was typically 30 to 50% narrower than HSE06's, which may itself be too wide.", "With spin–orbit coupling a gap in r²SCAN is usually too narrow, so it needn't be nearer the real one than the gap without."], "caution": "Some of these results are doubtful; see the notes after them.", "values": {"net_doping_per_cm3": [1e+18, 1e+19, 1e+20, 1e+21], "seebeck_coefficient_microvolt_per_K": {"300 K": [826, 628, 430, 232], "600 K": [849, 650, 452, 250], "900 K": [851, 652, 454, 252]}, "seebeck_coefficient_with_scattering_by_density_of_states_microvolt_per_K": {"300 K": [799, 601, 404, 219], "600 K": [870, 671, 473, 275], "900 K": [874, 676, 477, 276]}, "seebeck_coefficient_by_axis_microvolt_per_K": {"a": {"300 K": [840, 641, 443, 245], "600 K": [856, 658, 459, 258], "900 K": [856, 658, 459, 257]}, "c": {"300 K": [819, 620, 422, 225], "600 K": [844, 646, 447, 245], "900 K": [847, 649, 450, 248]}}, "conductivity_over_relaxation_time_1e18_per_ohm_m_s": {"300 K": [0.001, 0.01, 0.1, 0.94], "600 K": [0.00059, 0.0059, 0.059, 0.56], "900 K": [0.00043, 0.0043, 0.043, 0.41]}, "conductivity_over_relaxation_time_by_axis_1e18_per_ohm_m_s": {"a": {"300 K": [0.00055, 0.0055, 0.054, 0.51], "600 K": [0.00034, 0.0034, 0.034, 0.33], "900 K": [0.00026, 0.0026, 0.025, 0.25]}, "c": {"300 K": [0.002, 0.02, 0.2, 1.8], "600 K": [0.0011, 0.011, 0.11, 1.0], "900 K": [0.00077, 0.0077, 0.077, 0.73]}}, "fermi_level_below_the_valence_band_top_eV": {"300 K": [-0.2, -0.14, -0.08, -0.02], "600 K": [-0.45, -0.33, -0.21, -0.09], "900 K": [-0.7, -0.52, -0.34, -0.16]}, "conductivity_mass_in_electron_masses": {"300 K": [28, 28, 28, 30], "600 K": [48, 48, 48, 50], "900 K": [66, 66, 66, 69]}, "seebeck_mass_in_electron_masses": {"300 K": [13, 13, 13, 13], "600 K": [7.8, 7.8, 7.8, 7.3], "900 K": [5.3, 5.3, 5.3, 4.9]}, "highest_power_factor_over_relaxation_time_1e10_W_per_m_K2_s": {"300 K": 5.1, "600 K": 3.5, "900 K": 2.6}, "doping_at_that_power_factor_per_cm3": {"300 K": 1e+21, "600 K": 1e+21, "900 K": 1e+21}, "seebeck_coefficient_at_that_power_factor_microvolt_per_K": {"300 K": 232, "600 K": 250, "900 K": 252}, "gap_of_these_bands_eV": 2.99}, "structure": {"cell": {"a": 5.222, "c": 14.867}, "sites": [["Ca", "3a", 0, 0, 0], ["Pt", "3b", 0, 0, 0.5], ["F", "18f", 0.0329, 0.3673, 0.2437]], "relaxed_in": "r²SCAN", "starting_structure": "a measured one from the Crystallography Open Database"}, "ground_state": {"method": "r²SCAN", "program": "dft", "energy_above_hull_meV_per_atom": 0, "magnetic_order": "none"}, "notes_on_the_results": {"notes": ["The holes are so heavy that they may hop rather than move in bands, which the calculation assumes.", "The bands have a gap of 2.99 eV, against a gap of 3.25 eV without spin–orbit coupling.", "Within 0.3 eV of their top, the valence bands have maxima at the zone-boundary point k = (0, 0, 1.5) (one valley). Here k is in the reciprocal axes of the conventional cell. Valleys with a barrier of under 15 meV between them count as one.", "The highest power factor is sought among the dopings of 10¹⁷ to 10²¹ per cm³ that give the coefficient the carriers' own sign, and leave the Fermi level within 0.5 eV of the gap. At 300, 600 and 900 K it is still rising at one of those limits."], "on_the_method": {"known_error": "In our only tests with gaps over 1 eV in r²SCAN, on three oxides and TiCoSb, whose gaps reach 2.2 eV, it fell short of all 14 measured coefficients, typically by a third."}}, "run_times": {"this_property": ["r²SCAN+SOC single point with band energies, 2 runs (8 atoms, 98 k-points): 8 s (bands at 40 k-points) and 9 s (bands at 60 k-points) on 16 vCPUs (AMD EPYC).", "BoltzTraP2, band interpolation and Boltzmann transport (8 atoms, 5 bands, 60 irreducible k-points): 5 s on 4 vCPUs (Intel Xeon).", "BoltzTraP2, band interpolation and search for valleys (8 atoms, 5 bands, 60 irreducible k-points): 2 s on 4 vCPUs (Intel Xeon).", "Together these used 5.0 vCPU-minutes."]}}